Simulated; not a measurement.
{"material": "amorphous Ta₅₇Zr₄₃ oxide", "nominal_atomic_percent": {"O": 69.56, "Ta": 17.35, "Zr": 13.09}, "how_its_cells_were_made": "The learned potential PET-MAD-S 1.6 cooled 6 melts of about 101 atoms (starting temperature 4000 to 4500 K) at 89 to 98 K/ps, with its pressure corrected to DFT's, to 45% of their starting temperature, and then to 300 K in a few ps. VASP, in r²SCAN+rVV10 without spin, then relaxed each glass's atoms and volume at 0 K. Springs kept the hot anions from pairing. So fast a quench leaves more disorder than a real glass has, and the composition may really crystallise or unmix.", "cells": 6, "density": {"method": "The volume that VASP's r²SCAN+rVV10 gave after the learned potential's quench.", "known_error": "It was 4% from the measured density (root mean square) in 45 oxide glasses and dense films.", "g_per_cm3": 6.98}, "thermal_conductivity": {"method": "Calculated by the harmonic theory of Allen and Feldman, in r²SCAN+rVV10 without spin, by our plane-wave PAW DFT code. That relaxed each cell's atoms again at its volume, to 0.003 eV/Å, and found its force constants by perturbation theory, at 500 eV and Γ. They were interpolated to 4×4×4 wavevectors, with the long-ranged forces of the Born charges. A mode's diffusivity sums its couplings to the others by the heat flux, and we gave that sum's delta function a Gaussian's standard deviation of 1.1 to 1.2 meV, which is four spacings of the lower half of the modes. The modes have Bose–Einstein statistics, and the structure is frozen at every temperature. Anharmonicity, the long free paths of sound waves, any electrons' heat and a film's interfaces are left out.", "known_error": "It usually reads low, and it failed its check on films. For about 55 bulk oxide glasses at room temperature, it gave a median 0.8 of the measured value, and 0.65 to 1.1 for eight in ten. About a quarter of those were measured as diffusivities, which we multiplied by our own heat capacities. For 19 oxide and nitride films the median was 0.8 too, but that range was 0.5 to 1.6, and it predicted the changes between one laboratory's films no better than assuming none. In–Zn and In–Ga–Zn oxides read 0.45 to 0.75, and no oxide of Hf or Zr could be checked. Other temperatures are nearly unchecked, and the cold values can be much lower still, as Si₃N₄'s was at 100 K.", "numerical_tests": "In tests on three to fourteen oxide cells each, other k-points, a higher cutoff or HSE06 moved the value at 300 K by under 2%. Twice the atoms moved Al₂O₃'s by 2%, and SiO₂'s by −1 ± 8%. VASP's force constants, with our own sum, agreed within 3% in two cells.", "cautions": ["Some of these results are doubtful; see the notes after them."], "at_300_k_w_per_m_k": 0.834, "its_standard_error_over_the_cells": 0.03, "by_cell_at_300_k_w_per_m_k": {"1": 0.805, "2": 0.726, "3": 0.926, "4": 0.849, "5": 0.857, "6": 0.841}, "thermal_diffusivity_at_300_k_mm2_per_s": 0.35, "by_temperature_w_per_m_k": {"100 K": 0.415, "150 K": 0.574, "200 K": 0.689, "250 K": 0.773, "300 K": 0.834, "400 K": 0.913, "500 K": 0.958, "600 K": 0.985}, "notes_on_the_results": {"cautions": ["In cells 2 and 4, some interpolated modes away from Γ are imaginary, and are left out."]}}, "minimum_thermal_conductivity": {"method": "Cahill and Pohl's formula, for comparison, with the speeds of sound from Voigt's averages of VASP's r²SCAN+rVV10 elastic constants. For those a learned potential proposed how the ions follow a strain.", "known_error": "For about 75 oxides and nitrides, the value at 300 K was a median 1.0 times the measured one, and 0.7 to 1.6 for eight in ten. Such cells' Young's moduli average about a fifth under the measured ones, so the speeds are probably a tenth low.", "longitudinal_and_transverse_speeds_km_per_s": [4.7, 2.54], "at_300_k_w_per_m_k": 0.9, "at_high_temperature_w_per_m_k": 0.99}, "thermodynamics": {"method": "Our harmonic sums over the same r²SCAN+rVV10 modes of our DFT code, at constant volume.", "known_error": "They weren't checked against measurements. They leave out anharmonicity, expansion, the glass transition and the configurational entropy.", "heat_capacity_j_per_g_k": {"100 K": 0.142, "150 K": 0.213, "200 K": 0.268, "250 K": 0.31, "300 K": 0.341, "400 K": 0.381, "500 K": 0.404, "600 K": 0.419}, "vibrational_entropy_at_300_k_j_per_k_and_mole_of_atoms": 19.7, "zero_point_energy_mev_per_atom": 70.5}, "vibrations": {"method": "Our sums over the same harmonic r²SCAN+rVV10 modes and Allen–Feldman diffusivities of our DFT code, with the cells pooled. A participation ratio is 1 where all atoms share a mode's energy equally.", "known_error": "They weren't checked against measurements. In four cells of various glasses, VASP's wavenumbers agreed within about 5 cm⁻¹ (root mean square). So small a cell describes the lowest band poorly, and overstates a localised mode's participation ratio.", "columns": ["per cent of the modes", "their mean diffusivity in mm²/s", "per cent of the conductivity at 300 K", "their mean participation ratio at Γ", "per cent of the infrared intensity at Γ, by the Born charges of every cell"], "by_wavenumber_per_cm": {"0 to 50": [2.0, 0.803, 6.2, 0.2, 0.1], "50 to 100": [7.4, 0.505, 14.0, 0.25, 0.9], "100 to 150": [8.6, 0.422, 13.4, 0.31, 1.7], "150 to 200": [9.2, 0.371, 12.4, 0.38, 3.7], "200 to 250": [8.9, 0.338, 10.4, 0.4, 5.6], "250 to 300": [8.3, 0.311, 8.6, 0.4, 8.7], "300 to 350": [7.3, 0.303, 7.0, 0.4, 9.6], "350 to 400": [7.0, 0.297, 6.1, 0.37, 9.7], "400 to 450": [7.2, 0.271, 5.4, 0.33, 8.0], "450 to 500": [6.0, 0.248, 3.8, 0.29, 8.1], "500 to 550": [4.8, 0.249, 2.8, 0.24, 8.9], "550 to 600": [4.0, 0.242, 2.1, 0.22, 7.4], "600 to 650": [4.3, 0.284, 2.3, 0.24, 8.9], "650 to 700": [3.6, 0.294, 1.8, 0.24, 5.5], "700 to 750": [2.6, 0.305, 1.2, 0.21, 4.9], "750 to 800": [2.0, 0.355, 0.9, 0.25, 2.9], "800 to 850": [2.2, 0.296, 0.8, 0.21, 2.1], "850 to 900": [2.2, 0.241, 0.6, 0.15, 1.7], "900 to 950": [1.7, 0.156, 0.2, 0.13, 1.2], "950 to 1000": [0.8, 0.07, 0.0, 0.08, 0.6]}}, "dielectric_response": {"method": "Perturbation theory in r²SCAN+rVV10 by our DFT code, on a shifted 2×2×2 mesh, with the ions' part from the harmonic modes at Γ. One soft mode can dominate that part in a cell, so these are medians over every cell.", "known_error": "These weren't themselves checked against measurements. In 356 oxide cells both constants were a median 2% above those of a method in VASP, whose static constant erred by about 25% against measured oxides. That one was 1.6 to 1.8 times too high for five of nine films with much La or Zr, and only 0.4 to 0.6 of the four highest measured constants, those of Nb₂O₅, SrTa₂O₆, LaLuO₃ and a bismuth borate.", "electronic_dielectric_constant": 4.54, "static_dielectric_constant": 22.3, "mean_born_charges_e": {"O": -2.54, "Ta": 6.07, "Zr": 5.45}}, "run_times": ["r²SCAN+rVV10 relaxation, perturbation theory with a field and Allen–Feldman sums in our DFT code, 6 runs (98 to 102 atoms): 494 to 682 s each on 16 vCPUs (AMD EPYC)."]}